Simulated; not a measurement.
{"formula": "Ni3Zn2Sn2", "space_group": "R3m", "property": "orbital make-up of the electronic states", "method": {"name": "r²SCAN, with Löwdin's projections of the states", "program": "our DFT code", "known_error": "In our tests on 61 crystals, our DFT code and VASP agreed within 0.05 eV on a centre and 1 point on a share nine times in ten, but another choice of orbitals often changes a share by 10 to 60% of itself, and typically moves a centre by 0.1 eV, or by 0.3 for an early metal's d and 0.7 for a metal's p."}, "notes": ["Our DFT code projects the states on free atoms' orbitals, made orthogonal by Löwdin's method, and our own script averages over energy, so counts and shares are approximate.", "A shell's centre is the mean energy of the middle 80% of its filled states, over all its element's atoms, and its marks are the means around their 10% and 90% points. Its count includes its share of the bonds, so a formally empty shell has one too.", "In our tests against measurement (in arXiv:1505.05245 and arXiv:2007.11150), r²SCAN put the d states of Zn and Cd 1.6 to 3.2 eV too high.", "Energies are from the Fermi level, and states are counted down to −12 eV, or −17 for Zn 3d, Sn 5s and Sn 5p. A shell may have gaps between its marks, so its centre is a mean and needn't be a level. Weight in a distant band can pull a mark far out, and the centre too.", "Densities of states are of both spins, and are converged to about 5%, except beside narrow peaks and in dips. Those at the Fermi level are averaged over about 0.1 eV, so beside a steep edge they take in its tail.", "The rest of the states lies in shells that aren't named, such as most elements' outer s, or in no orbital, as between the atoms. Most metals' empty p shells aren't projected on, so their neighbours' counts and shares take in part of that weight.", "These states are calculated without spin–orbit coupling, which would split Sn 5p."], "values": {"filled_shells": {"Ni 3d": {"electrons_per_atom": 9.0, "centre_eV": -2.11, "lower_mark_eV": -3.6, "upper_mark_eV": -1.1}, "Zn 3d": {"electrons_per_atom": 10.0, "centre_eV": -7.71, "lower_mark_eV": -7.9, "upper_mark_eV": -7.3}, "Sn 5s": {"electrons_per_atom": 1.5, "centre_eV": -8.4, "lower_mark_eV": -10.6, "upper_mark_eV": -4.0}, "Sn 5p": {"electrons_per_atom": 3.3, "centre_eV": -4.04, "lower_mark_eV": -7.5, "upper_mark_eV": -1.1}}, "states_at_the_fermi_level_per_eV_per_atom": 0.47, "mean_states_per_eV_per_atom_in_ranges_from_the_fermi_level": {"−1.5 to 0 eV": 0.64, "−0.3 to 0 eV": 0.43, "0 to 0.3 eV": 0.43, "0 to 1.5 eV": 0.3}, "shares_at_the_fermi_level_percent": {"Ni 3d": 53, "Sn 5p": 27, "Sn 5s": 4, "Zn 3d": 1, "the rest": 15}, "states_at_the_fermi_level_per_eV_per_atom_of_its_element": {"Ni 3d": 0.58, "Zn 3d": 0.011, "Sn 5s": 0.073, "Sn 5p": 0.44}}, "structure": {"cell": {"a": 4.207, "c": 20.33}, "sites": [["Ni", "3a", 0, 0, 0], ["Ni", "3a", 0, 0, 0.2538], ["Ni", "3a", 0, 0, 0.5063], ["Zn", "3a", 0, 0, 0.1246], ["Zn", "3a", 0, 0, 0.6314], ["Sn", "3a", 0, 0, 0.382], ["Sn", "3a", 0, 0, 0.8731]], "relaxed_in": "r²SCAN", "starting_structure": "a calculated one from the Open Quantum Materials Database"}, "ground_state": {"method": "r²SCAN", "program": "our DFT code", "energy_above_hull_meV_per_atom": 30, "magnetic_order": "none"}, "notes_on_the_results": {"notes": ["Within 1.5 eV of the Fermi level the density of states, per eV and atom and averaged over about 0.1 eV, is highest (1.79) at the lower end of that range. Within 1.5 eV of the Fermi level it is lowest (0.20) at +1.35 eV."]}, "run_times": {"this_property": ["Our DFT code, r²SCAN single point with density of states (7 atoms, 10×10×10 k-mesh, 18×18×18 k-mesh for the density of states): 36 s on 16 vCPUs (AMD EPYC)."]}}